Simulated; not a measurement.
{"formula": "Co2Rh4Ir3", "space_group": "C2/m", "property": "electric field gradients and quadrupole couplings", "method": {"name": "r²SCAN", "program": "dft", "known_error": "These runs use the DFT code's usual PAW data, as the ground state did."}, "notes": ["The gradients are for atoms at rest. Vzz is the tensor's principal value of largest size. A coupling is the size of eQVzz/h, for the isotope's tabulated quadrupole moment Q (Stone, IAEA, INDC(NDS)-0833, 2021). A site's number counts its element's sites in the structure's order.", "Spin–orbit coupling is left out, which can move the gradients at and beside Ir. In our tests it moved some heavy elements' by next to nothing, and Bi's in Bi₂Se₃ by over half.", "The gradients are those of the magnetic state, whose order, uneven filling of the orbitals or slight distortion can give a site a gradient or an asymmetry that the structure's symmetry forbids. Where it makes a site's atoms differ, the largest is given. An NQR line leaves out the hyperfine field of that order, which would split it.", "The remaining notes are on the crystal's structure and ground state.", "r²SCAN puts the magnetic metals Cr, Fe and Co too low in energy beside many of their compounds, so one that has been made can seem unstable, most of all where that element is among its competing phases.", "r²SCAN can give a metal moments that are too large, or that the real one lacks, and can choose the wrong order."], "caution": "Some of these results are doubtful; see the notes after them.", "structure": {"cell": {"a": 11.4, "b": 3.778, "c": 5.915, "beta": 109.03}, "sites": [["Co", "4i", 0.3374, 0, 0.9975], ["Rh", "4i", 0.2234, 0, 0.3228], ["Rh", "4i", 0.446, 0, 0.6662], ["Ir", "2a", 0, 0, 0], ["Ir", "4i", 0.1145, 0, 0.6775]], "relaxed_in": "r²SCAN", "starting_structure": "a calculated one from the Alexandria database"}, "values": {"sites": {"Co": {"Vzz_1e21_V_per_m2": 1.8, "asymmetry": 0.98, "isotope": "59Co", "quadrupole_coupling_size_MHz": 18.3, "highest_NQR_line_MHz": 3.52}, "Rh1": {"Vzz_1e21_V_per_m2": -1.3, "asymmetry": 0.69}, "Rh2": {"Vzz_1e21_V_per_m2": 1.07, "asymmetry": 0.41}, "Ir1": {"Vzz_1e21_V_per_m2": 5.82, "asymmetry": 0.97, "isotope": "191Ir", "quadrupole_coupling_size_MHz": 115, "highest_NQR_line_MHz": 65.9}, "Ir2": {"Vzz_1e21_V_per_m2": 3.67, "asymmetry": 0.36, "Vzz_axis": "at 36° to its shortest bond (to Co)", "isotope": "191Ir", "quadrupole_coupling_size_MHz": 72.4, "highest_NQR_line_MHz": 37.0}}}, "ground_state": {"method": "r²SCAN", "program": "dft", "energy_above_hull_meV_per_atom": 50, "magnetic_order": "antiferromagnetic"}, "notes_on_the_results": {"notes": ["By Löwdin's projections in the DFT code, Ir1's d orbitals hold 7.88 electrons, and dxy + dx²−y² − (dxz + dyz)/2 − dz² is −0.05, with z along the axis of Vzz; Ir2's d orbitals hold 7.90 electrons, and dxy + dx²−y² − (dxz + dyz)/2 − dz² is −0.04, with z along the axis of Vzz. These counts move charge from anions to cations, so they compare only between sites with like neighbours, and to about 0.03 electron. A positive imbalance makes Vzz more positive, but uneven p orbitals, which aren't counted, often outweigh it.", "The gradient at Ir1 and Ir2 is less sure than the known error says.", "At Co, Rh1 and Rh2, a coarser mesh of k-points may change the gradient by up to a quarter, or by 0.04 × 10²¹ V/m² where it is small.", "Where the asymmetry is near 1, Vzz's sign and axis say little."]}, "run_times": {"this_property": ["r²SCAN single point with electric field gradients (18 atoms, 792 k-points, spin-polarised): 5.8 min on 16 vCPUs (Intel Xeon).", "r²SCAN single point with electric field gradients on a coarser k-mesh as a check (18 atoms, 378 k-points, spin-polarised): 2.7 min on 16 vCPUs (Intel Xeon).", "r²SCAN single point (18 atoms, 378 k-points, spin-polarised): 4.8 min on 16 vCPUs (Intel Xeon).", "Together these used 3.5 vCPU-hours."]}}